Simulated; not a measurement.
{"formula": "In5Bi3", "space_group": "Cmmm", "property": "plasma frequency and Fermi velocity", "method": {"name": "r²SCAN+rVV10", "program": "The DFT code and BoltzTraP2 26.3.1", "known_error": "In our tests on 28 metals, its plasma frequencies missed the measured ones by 13% in the median and were mostly too high, most of all in the magnets Fe and FeSn, at 1.7 and 2.6 times the measured."}, "notes": ["BoltzTraP2 interpolated the bands from 2755 irreducible k-points. The sums over the Fermi surface are at 300 K, without spin–orbit coupling. The plasma frequency is Drude's, unscreened. All electrons are taken to have one mean free path λ, which isn't calculated. Correlations that make electrons heavier are left out."], "caution": "The crystal's structure or ground state is in some doubt; see the notes after the results.", "values": {"plasma_frequency_eV": 6.9, "rms_fermi_velocity_1e5_m_per_s": 10.0, "resistivity_times_mean_free_path_1e-16_ohm_m2": 11.1, "lowest_plasma_frequency_eV": 6.14, "highest_plasma_frequency_eV": 7.43, "resistivity_times_mean_free_path_along_best_axis_1e-16_ohm_m2": 9.46, "resistivity_times_mean_free_path_along_worst_axis_1e-16_ohm_m2": 13.0}, "structure": {"cell": {"a": 11.429, "b": 11.578, "c": 3.424}, "sites": [["In", "2a", 0, 0, 0], ["In", "4e", 0.25, 0.25, 0], ["In", "4j", 0, 0.2491, 0.5], ["Bi", "2b", 0.5, 0, 0], ["Bi", "4h", 0.2469, 0, 0.5]], "relaxed_in": "r²SCAN+rVV10", "starting_structure": "a calculated one from the Alexandria database"}, "ground_state": {"method": "r²SCAN+rVV10", "program": "dft", "energy_above_hull_meV_per_atom": 109, "magnetic_order": "none"}, "notes_on_the_results": {"notes": ["The plasma frequency is 7.43 eV along c, 7.07 along a and 6.14 along b, with a root mean square of 6.90. On their own k-mesh, these sums have 0.51 states per eV and atom at the Fermi level.", "The resistivity times λ is 9.46 × 10⁻¹⁶ Ω m² along c, 11.4 along a and 13.0 along b, with a harmonic mean of 11.1.", "The remaining notes are on the crystal's structure and ground state.", "Another structure of this formula, one from the Materials Project in space group I4/mcm, lies 54 meV per atom below the crystal."]}, "run_times": {"this_property": ["r²SCAN+rVV10 single point with band energies, 10 runs (8 atoms, 192 k-points): from 5 s (bands at 65 k-points) to 61 s (bands at 1,377 k-points) on 16 vCPUs, summing to 4.1 min.", "BoltzTraP2, band interpolation and Boltzmann transport, 5 runs (8 atoms, 8 bands): from 15 s (65 irreducible k-points) to 49 s (2,755 irreducible k-points) on 4 vCPUs (Intel Xeon), summing to 1.9 min.", "Together these used 73 vCPU-minutes."]}}